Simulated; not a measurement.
{"formula": "Mg2Ta2O7", "space_group": "P-1", "property": "Seebeck coefficient against doping and temperature", "of": {"carriers": "holes"}, "method": {"name": "Boltzmann equation at a constant relaxation time, on r²SCAN's bands with spin–orbit coupling", "program": "The DFT code and BoltzTraP2 26.3.1", "known_error": "In our only tests with gaps over 1 eV in r²SCAN, on three oxides and TiCoSb, whose gaps reach 2.2 eV, it fell short of all 14 measured coefficients, typically by a third."}, "notes": ["BoltzTraP2 interpolated the bands from 343 k-points that symmetry leaves distinct, and misses further points near the edges by about 1 meV.", "Each mass is that of one parabolic band with as many holes and the same conductivity or Seebeck coefficient.", "The values without an axis are for grains of all orientations side by side. In so low a symmetry the axes are the conductivity's principal ones, which are found anew at each doping and temperature.", "While one sign of carrier conducts, the coefficient depends on how the relaxation time changes with energy, and not on its length. The second set of values has scattering in proportion to the density of states, which in doped crystals missed measurements by more, nearly always falling short, and sometimes had the wrong sign.", "Doping only moves the Fermi level in the static crystal's bands, which is crude at 10²¹ per cm³. Phonon drag and polarons are left out, and whether the crystal can be so doped or so heated isn't calculated.", "The remaining notes are on the crystal's structure and ground state.", "In a wide-gap oxide of Ti, V, Nb, Ta, Mo or W, the gap in r²SCAN is typically 0 to 15% below the measured edge of absorption, by our tests."], "caution": "Some of these results are doubtful; see the notes after them.", "structure": {"cell": {"a": 5.26, "b": 5.095, "c": 5.429, "alpha": 102.3, "beta": 101.92, "gamma": 92.88}, "sites": [["Mg", "2i", 0.034, 0.3414, 0.252], ["Ta", "2i", 0.4194, 0.2073, 0.8087], ["O", "1f", 0.5, 0, 0.5], ["O", "2i", 0.1254, 0.3201, 0.6163], ["O", "2i", 0.2594, 0.9268, 0.9398], ["O", "2i", 0.3279, 0.4743, 0.1276]], "relaxed_in": "r²SCAN", "starting_structure": "a guess, made by putting other elements into another crystal's structure, and relaxing or resizing it with learned potentials"}, "values": {"net_doping_per_cm3": [1e+18, 1e+19, 1e+20, 1e+21], "seebeck_coefficient_microvolt_per_K": {"300 K": [702, 504, 308, 130], "600 K": [796, 598, 400, 210], "900 K": [849, 651, 453, 259]}, "seebeck_coefficient_with_scattering_by_density_of_states_microvolt_per_K": {"300 K": [639, 441, 246, 72], "600 K": [730, 532, 334, 144], "900 K": [788, 590, 392, 198]}, "seebeck_coefficient_by_axis_microvolt_per_K": {"best conducting": {"300 K": [696, 497, 301, 120], "600 K": [782, 584, 386, 195], "900 K": [835, 636, 438, 244]}, "second": {"300 K": [702, 504, 309, 131], "600 K": [790, 592, 394, 203], "900 K": [840, 641, 443, 249]}, "third": {"300 K": [727, 529, 334, 166], "600 K": [844, 646, 448, 257], "900 K": [894, 695, 497, 300]}}, "conductivity_over_relaxation_time_1e18_per_ohm_m_s": {"300 K": [0.0089, 0.089, 0.87, 7.5], "600 K": [0.006, 0.06, 0.6, 5.4], "900 K": [0.0044, 0.044, 0.44, 4.1]}, "conductivity_over_relaxation_time_by_axis_1e18_per_ohm_m_s": {"best conducting": {"300 K": [0.014, 0.14, 1.4, 12], "600 K": [0.0088, 0.088, 0.87, 7.7], "900 K": [0.006, 0.06, 0.6, 5.5]}, "second": {"300 K": [0.009, 0.09, 0.88, 7.7], "600 K": [0.006, 0.06, 0.59, 5.4], "900 K": [0.0042, 0.042, 0.42, 3.9]}, "third": {"300 K": [0.0035, 0.035, 0.35, 3.3], "600 K": [0.0032, 0.032, 0.32, 3.2], "900 K": [0.0029, 0.029, 0.29, 2.9]}}, "fermi_level_below_the_valence_band_top_eV": {"300 K": [-0.15, -0.09, -0.03, 0.05], "600 K": [-0.36, -0.25, -0.12, 0.0], "900 K": [-0.61, -0.43, -0.25, -0.06]}, "conductivity_mass_in_electron_masses": {"300 K": [3.2, 3.2, 3.2, 3.7], "600 K": [4.7, 4.7, 4.7, 5.2], "900 K": [6.4, 6.4, 6.4, 6.9]}, "seebeck_mass_in_electron_masses": {"300 K": [5.0, 5.0, 5.0, 5.0], "600 K": [5.2, 5.2, 5.2, 5.2], "900 K": [5.2, 5.3, 5.3, 5.2]}, "highest_power_factor_over_relaxation_time_1e10_W_per_m_K2_s": {"300 K": 13, "600 K": 24, "900 K": 28}, "doping_at_that_power_factor_per_cm3": {"300 K": 7e+20, "600 K": 1e+21, "900 K": 1e+21}, "seebeck_coefficient_at_that_power_factor_microvolt_per_K": {"300 K": 159, "600 K": 210, "900 K": 259}, "gap_of_these_bands_eV": 4.47}, "ground_state": {"method": "r²SCAN", "program": "dft", "energy_above_hull_meV_per_atom": 41, "magnetic_order": "none"}, "notes_on_the_results": {"notes": ["The bands have a gap of 4.47 eV, against a gap of 4.48 eV without spin–orbit coupling.", "Within 0.3 eV of their top, the valence bands have maxima at a point near k = (0.03, 0.28, 0.17) (2 valleys), at Γ (one valley, 0.16 eV lower), at a point near k = (0.11, 0.25, 0.29) (2 valleys, 0.19 eV lower), at a point near k = (0.08, −0.38, 0.22) (2 valleys, 0.21 eV lower) and further off at other points. Here k is in the reciprocal axes of the conventional cell. Valleys with a barrier of under 15 meV between them count as one.", "The highest power factor is sought among the dopings of 10¹⁷ to 10²¹ per cm³ that give the coefficient the carriers' own sign, and leave the Fermi level within 0.5 eV of the gap. At 600 and 900 K it is still rising at one of those limits.", "The remaining notes are on the crystal's structure and ground state.", "The crystal's relaxation began in space group P-1 with 22 atoms in the primitive cell, and ended within 0.03 Å of a smaller cell in that group."]}, "run_times": {"this_property": ["r²SCAN+SOC single point with band energies, 2 runs (11 atoms, 75 k-points): 17 s (bands at 141 k-points) and 31 s (bands at 242 k-points) on 16 vCPUs (AMD EPYC).", "BoltzTraP2, band interpolation and Boltzmann transport (11 atoms, 10 bands, 343 irreducible k-points): 5 s on 4 vCPUs (AMD EPYC).", "BoltzTraP2, band interpolation and search for valleys (11 atoms, 10 bands, 343 irreducible k-points): 2 s on 4 vCPUs (AMD EPYC).", "Together these used 13 vCPU-minutes."]}}